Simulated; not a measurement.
{"formula": "YTe2S", "space_group": "Cmcm", "property": "electric field gradients and quadrupole couplings", "method": {"name": "r²SCAN+rVV10", "program": "dft", "known_error": "In our tests on 74 crystals, 83 quadrupole couplings of various elements lay typically 10% from the measured ones, and within 25% four times in five, though small ones can be far off."}, "notes": ["The gradients are for atoms at rest. Vzz is the tensor's principal value of largest size. A coupling is the size of eQVzz/h, for the isotope's tabulated quadrupole moment Q (Stone, IAEA, INDC(NDS)-0833, 2021). A site's number counts its element's sites in the structure's order.", "Spin–orbit coupling is left out, which can move the gradients at and beside Te. In our tests it moved some heavy elements' by next to nothing, and Bi's in Bi₂Se₃ by over half."], "caution": "Some of these results are doubtful; see the notes after them.", "values": {"sites": {"Y": {"Vzz_1e21_V_per_m2": -5.59, "asymmetry": 0.0}, "Te1": {"Vzz_1e21_V_per_m2": -55.2, "asymmetry": 0.11}, "Te2": {"Vzz_1e21_V_per_m2": -56.6, "asymmetry": 0.03}, "S": {"Vzz_1e21_V_per_m2": -4.59, "asymmetry": 0.16, "Vzz_axis": "along b (towards a neighbouring Y)", "isotope": "33S", "quadrupole_coupling_size_MHz": 7.7, "highest_NQR_line_MHz": 3.87}}}, "structure": {"cell": {"a": 4.143, "b": 24.318, "c": 4.246}, "sites": [["Y", "4c", 0, 0.183, 0.25], ["Te", "4c", 0, 0.5767, 0.25], ["Te", "4c", 0, 0.9234, 0.25], ["S", "4c", 0, 0.2938, 0.25]], "relaxed_in": "r²SCAN+rVV10", "starting_structure": "a calculated one from the Alexandria database"}, "ground_state": {"method": "r²SCAN+rVV10", "program": "dft", "energy_above_hull_meV_per_atom": 85, "magnetic_order": "none"}, "notes_on_the_results": {"notes": ["By Löwdin's projections, S's p orbital along the axis of Vzz holds 1.65 electrons, and the two across it 1.60 each on average. These counts move charge from anions to cations, so they compare only between sites with like neighbours, and to about 0.03 electron. In our tests an imbalance of under 0.2 electron followed the gradient poorly.", "At Y, Te1 and Te2, a coarser mesh of k-points may change the gradient by up to a quarter, or by 0.04 × 10²¹ V/m² where it is small."]}, "run_times": {"this_property": ["r²SCAN+rVV10 single point with electric field gradients, 2 runs (8 atoms): 16 s (880 k-points) and 29 s (1,920 k-points) on 16 vCPUs (Intel Xeon).", "r²SCAN+rVV10 single point (8 atoms, 480 k-points): 11 s on 16 vCPUs (Intel Xeon).", "Together these used 15 vCPU-minutes."]}}